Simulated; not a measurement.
{"fragment": "MoF2", "formula": "MoF2", "covered_by": "C*, 12 in the cell, or 10.7 a nm²", "face": "Mo(110)", "about": "Part of a network of reactions for the thermal atomic layer deposition of Mo on itself. The slab was cut from the crystal at rev-vdW-DF2's lattice (a = 3.149 Å), and is 6.7 Å thick, with its lowest 50% of atoms held. In rev-vdW-DF2's tests of this slab with Cl, CO and an adatom, a finer k-mesh than the energies' moved an energy of adsorption by up to 0.03 eV (1.5%), a wider cell (where the site was the same) by 0.02 eV (0.8%), and more held layers by 0.02 eV (0.9%), where the percentages are of those energies' mean size. ", "method": "Plane-wave PAW DFT in our DFT code. rev-vdW-DF2 made the structures and vibrations, from starts that learned potentials proposed, and r²SCAN+rVV10, optB88-vdW and RPBE are single points on those structures. optB88-vdW is close kin to rev-vdW-DF2, so their agreement shows little. RPBE has no dispersion, so it binds large fragments too weakly, to the slab and to each other. A star marks what is adsorbed. Energies are electronic, with no zero-point energy unless they say so. PET-MAD ran with D3 dispersion. The slab is Mo64, with its lowest 32 atoms held, in a cell of 1.12 nm² by 22.5 Å, with a dipole correction. Its k-mesh is 2×2 shifted for structures and 3×3 for energies, which are extrapolated from a Gaussian smearing of 0.2 eV. Each energy had a search for lower electronic states. rev-vdW-DF2's also tested for a magnet, and the other methods have spin only where it found one. In a bond or a structure the slab's atoms are marked (s) and the layer's (l), and z is from the slab's highest atom under the layer alone. Atoms count as bonded within 1.22 times the sum of their covalent radii plus 0.1 Å, and hollows of different stacking aren't told apart. Wavenumbers are with the slab held still, so by the reduced mass the stretch of a bond to one of its atoms is too low, by up to about half where that atom is much the lighter. The layer is held still too, so the stretch of a heavy atom's bond to one of its light atoms can be several times too low. The layer's copies are spectators, and whatever the equation names is added to them. Every structure has that same count, which stay whole on the slab but are arranged anew, and its energy is taken against the layer alone, as its own search arranged it, which needn't be the lowest way. What is added can squeeze the spectators into the rest of a small cell, which can cost more than on a wide face at this coverage. Only a metal atom that is added, bare or in a complex, may bond to spectators, and not if one of its ligands is their like. Any other bond to one counts as another species, and so as another step. Whether such a layer would form, or last at a process's temperature, isn't tested here.", "the_layer_alone_in_rev-vdW-DF2": {"copies_by_their_bonds": {"C to 3 Mo": 4, "C to 5 Mo": 4, "C to 4 Mo": 2, "C to 6 Mo": 2}, "copies_under_a_slab_atom": 4, "it_rebuilds_the_face": "It moves atoms of the slab by up to about 1.6 Å."}, "known_errors": ["Against 9 binding energies of H, O and small molecules on Ru, Rh and Ir, derived from measurements, the mean absolute error was 0.33 eV (29% of the mean size) in rev-vdW-DF2, 0.49 (43%) in r²SCAN+rVV10, 0.33 (29%) in optB88-vdW and 0.29 (25%) in RPBE. In rev-vdW-DF2, all of them were too strong. RPBE's error is mostly that of NH₃ and two alkanes, which it binds too weakly or not at all. In rev-vdW-DF2, 7 differences between them of over 0.2 eV (0.61 on average) were 25% off, and 100% had the right sign. So rev-vdW-DF2 missed our pass mark (0.2 eV and 25%, with differences under 50% off and 85% right in sign). Trends between faces are barely tested. No measured case had a halogen, a precursor or a large ligand, or was on Mo or a compound.", "In all 26 whole reactions that were checked against tabulated enthalpies (of metal halides, carbonyls and RuO₄), all four methods put the way from the gaseous precursor to the film too far uphill, by a mean 1.6 to 1.9 eV a molecule (47% to 57% of the mean size). Their spread doesn't show this error, and how it's shared among the steps is unknown.", "That check is of clean faces. Among spectators only two values were checked, water's binding among O on Ru and CO's barrier to burning among O on Rh (with 0.44 of a layer, against the measured 0.5), and the mean absolute error was 0.18 eV (20% of the mean size) in rev-vdW-DF2, 0.33 (37%) in r²SCAN+rVV10, 0.18 (21%) in optB88-vdW and 0.27 (30%) in RPBE. These are too few for a pass.", "A lower arrangement may exist. A fragment that is no step's reactant has seldom had such a start.", "Of 161 random states and tops on covered faces, a search twice as long from another seed found one lower by over 0.1 eV for 29 (18%), by 1.12 eV at most, and only a higher one for 25. It found one for 1 of the 2 that had none.", "In 14 random cases with no spin in the narrower cells, VASP's r²SCAN+rVV10 gave the saddles' heights over their two ends within 0.008 eV of this program's on average (1.0% of their mean size), and 0.04 eV at worst."], "search": "The learned potential PET-MAD relaxed 56 starts, and then 48 changes to the lowest. Some were set aside, as two spectators came within bonding distance (11 starts); it broke up (5 starts); one of the slab's atoms left its site (1 start). Another learned potential relaxed the lowest again. DFT relaxed 3 of the proposed structures.", "reaction": "Mo(solid) + 2 HF(g) → MoF2* + H2(g)", "its_energy_eV": {"covered": {"rev-vdW-DF2": -4.22, "r²SCAN+rVV10": -4.35, "optB88-vdW": -4.32, "RPBE": -3.49, "range": "0.86 eV, 21% of their mean size (0.13 eV without RPBE)", "signs": "agree"}, "clean": {"rev-vdW-DF2": -1.92, "r²SCAN+rVV10": -2.14, "optB88-vdW": -2.18, "RPBE": -1.42}}, "rise_from_the_clean_face_eV": {"rev-vdW-DF2": -2.29, "r²SCAN+rVV10": -2.22, "optB88-vdW": -2.14, "RPBE": -2.07, "range": "0.22 eV, 10% of their mean size (0.15 eV without RPBE)", "signs": "agree"}, "in_rev-vdW-DF2": {"bonded": "Mo to 5 Mo; F to 1 Mo (×2); Mo to a spectator's C (×2)", "bonded_on_the_clean_face": "Mo to 4 Mo; F to 1 Mo (×2)", "bonds_to_the_slab_Å": {"Mo1–Mo(s)": [2.64, 2.72, 2.93, 3.02, 3.13], "F2–Mo(s)": [2.02], "F3–Mo(s)": [2.05]}, "own_bonds_Å": {"Mo1–F2": 2.35, "Mo1–F3": 2.19}, "bader_charge_e": -0.27, "bader_charges_e": {"Mo1": 1.15, "F2": -0.71, "F3": -0.71}, "work_function_eV": {"the_layer_alone": 5.24, "with_it": 4.92}, "wavenumbers_cm-1": "126 150 167 198 205 227 274 401 426", "to_the_nearest_spectators_Å": ["Mo1–C(l) 1.99", "Mo1–C(l) 2.04", "Mo1–C(l) 3.56"], "structure_Å": "Mo1 0.00 0.00 0.64; F2 -2.11 -0.36 1.60; F3 0.26 -1.83 1.82; Mo(s) 0.00 -3.11 0.24; Mo(s) -0.72 -1.27 -1.56; Mo(s) -1.89 1.05 -1.34; Mo(s) 2.11 -1.06 -1.25; Mo(s) 0.94 1.47 -1.45; Mo(s) -3.42 -0.40 0.06; C(l) -0.54 1.83 0.09; C(l) 1.93 0.49 0.23; C(l) 0.76 -2.71 -1.54"}, "doubts": ["Some of these results are doubtful; see the notes after them."], "notes_on_the_results": {"doubts": ["MoF2*, with the layer, moves an atom of the slab by about 1.84 Å, so it doesn't simply lie on the face as that was cut."]}, "run_times": ["a search for a fragment's layers with the learned potential PET-MAD (82 atoms): 2,179 s on 16 vCPUs (AMD EPYC).", "anneals by molecular dynamics, and relaxations with a learned potential, and not DFT (76 atoms): 111 s on one shared H100.", "relaxations with a learned potential, and not DFT, 2 runs (76 to 79 atoms): 1 to 2 s each on one shared H100.", "rev-vdW-DF2 relaxation of a slab in our DFT code, 6 runs (76 to 79 atoms): 40 to 362 s each on 16 vCPUs (AMD EPYC, Intel Xeon).", "rev-vdW-DF2 single point on a slab in our DFT code, with a search for lower electronic states, 3 runs (76 to 79 atoms): 25 to 511 s each on 16 vCPUs (AMD EPYC, Intel Xeon).", "a search for a fragment's poses with the learned potential PET-MAD (67 atoms): 107 s on 16 vCPUs (AMD EPYC).", "a search for a fragment's poses among spectators with the learned potential PET-MAD (79 atoms): 301 s on 16 vCPUs (AMD EPYC).", "r²SCAN+rVV10 single point on a slab in our DFT code, with a search for lower electronic states, 2 runs (76 to 79 atoms): 129 to 304 s each on 16 vCPUs (AMD EPYC, Intel Xeon).", "optB88-vdW single point on a slab in our DFT code, with a search for lower electronic states, 2 runs (76 to 79 atoms): 45 to 75 s each on 16 vCPUs (AMD EPYC, Intel Xeon).", "RPBE single point on a slab in our DFT code, with a search for lower electronic states, 2 runs (76 to 79 atoms): 34 to 37 s each on 16 vCPUs (AMD EPYC).", "rev-vdW-DF2 force constants of an adsorbate by finite differences in our DFT code (79 atoms): 211 s on 16 vCPUs (AMD EPYC)."]}